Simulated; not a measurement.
{"formula": "Sc4MgO", "space_group": "C2/c", "property": "pair of antisites", "of": {"defect": "Mg and Sc on each other's sites", "charge": 0}, "method": {"name": "r²SCAN supercell, relaxed in a fixed cell", "program": "dft", "known_error": "It wasn't checked against measurement; in our tests larger cells changed it by up to 0.52 eV, and may change it by more where the two atoms aren't neighbours or leave their sites."}, "notes": ["Two nearby atoms of unlike elements, from among Mg and Sc, were exchanged in a ferromagnetic supercell of 72 atoms that repeats every 11.7 Å, and all atoms were relaxed in the fixed cell.", "An element's sites are numbered in the order in which the structure lists them."], "caution": "Some of these results are doubtful; see the notes after them.", "structure": {"cell": {"a": 14.339, "b": 5.546, "c": 6.218, "beta": 104.82}, "sites": [["Sc", "8f", 0.1066, 0.0739, 0.9415], ["Sc", "8f", 0.2039, 0.4322, 0.6688], ["Mg", "4e", 0, 0.4179, 0.25], ["O", "4c", 0.25, 0.25, 0]], "relaxed_in": "r²SCAN", "starting_structure": "a calculated one from the Alexandria database"}, "values": {"energy_to_exchange_two_nearby_atoms_eV": 0.12}, "ground_state": {"method": "r²SCAN", "program": "dft", "energy_above_hull_meV_per_atom": 67, "magnetic_order": "ferromagnetic", "kind_of_order_is_decided_in_this_method": false}, "notes_on_the_results": {"notes": ["Those differ slightly, which adds to the error of any difference between the runs, and can by itself fail a check.", "The cheapest pair is Mg–Sc1 (3.20 Å), whose exchange takes 0.12 eV.", "The mean distance to the atoms that were nearest to each site goes from 3.27 to 3.28 Å with Sc on Mg's site (9 Sc and 3 Mg, which end at 3.12 to 3.38 Å) and from 2.22 to 2.31 Å with Mg on Sc1's site (1 O).", "The exchanged atoms' moments: Sc +0.5 μB, against +0.2 on its own site. Each is counted in a sphere whose size follows the atom's shortest bond, so part of a change can come from that. It changes the crystal's net moment by −0.48 μB.", "A learned potential (PET-OMat) gave DFT its first guesses, and found no other low minimum by pushing the atoms around this pair, leaving aside any in which it goes back. Also relaxed: Mg–Sc1 (3.34 Å), 0.04 eV higher; Mg–Sc1 (3.28 Å), 0.04 eV higher; Mg–Sc2 (3.20 Å), 0.51 eV higher; Mg–Sc2 (3.38 Å), 0.52 eV higher. Part of that comparison is only on the relaxation's coarser k-points.", "The remaining notes are on the crystal's structure and ground state.", "The magnetic order is undecided, since the lowest states are too close to rank with confidence. DFT often gives a metal weak moments that the real one lacks, so this one's may not be real."]}, "run_times": {"this_property": ["The learned potential PET-OMat, relaxations of a supercell with an antisite pair (72 atoms, 5 defect positions): 29 s on 16 vCPUs (AMD EPYC).", "r²SCAN relaxation in a fixed cell, 6 runs (72 atoms, 12 k-points, spin-polarised): from 4.0 min (4 steps) to 9.6 min (5 steps) on 16 vCPUs, summing to 37 min.", "r²SCAN single point, 12 runs (spin-polarised): from 3.2 min (12 atoms, 600 k-points) to 26 min (72 atoms, 100 k-points) on 16 vCPUs (AMD EPYC), summing to 2.0 h.", "r²SCAN single point (12 atoms, 72 k-points, spin-polarised): 36 s on 4 vCPUs (AMD EPYC).", "r²SCAN single point (72 atoms, 100 k-points, spin-polarised): 15 min on 32 vCPUs (AMD EPYC).", "r²SCAN single point, with its SCF unconverged (72 atoms, 12 k-points, spin-polarised): 26 min on 16 vCPUs (AMD EPYC).", "r²SCAN single point (72 atoms, 12 k-points, spin-polarised): 84 min on 32 vCPUs (AMD EPYC).", "Together these used 101 vCPU-hours.", "Its runs, timed or not, include those on the perfect crystal."]}}